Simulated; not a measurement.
{"material": "Ta₅Si₃ on GaN(0001)", "family": "contacts to nitride semiconductors", "design": {"semiconductor": "GaN", "face": "(0001)", "contact": "Ta5Si3"}, "name": "Ta₅Si₃ on GaN(0001)", "semiconductor": "GaN", "semiconductor_face": "(0001)", "contact": "Ta5Si3", "contact_structure": "relaxed from COD 1528331", "contact_space_group": "I4/mcm", "spin": "none, so any magnetic order is left out", "terminating_element": null, "segregated_element": null, "method": "Periodic cells of alternating semiconductor and contact, each with two interfaces and its own orientation of the contact, which takes the strain. The learned potential PET-MAD chose each cell's endings and arrangement. Our DFT code then relaxed all but the semiconductor's middle in r²SCAN (PAW, 480 eV). A barrier joins r²SCAN's Fermi level to the bulk's HSE06 band edges through the electrostatic potential in that middle, with spin–orbit coupling in the valence edge. It is the named face's, and the interface energy is the mean of that face's and the opposite one's. The interface energy is against the bulk semiconductor and the strained contact, whose strain energy is the learned potential's, at the chemical potentials given, which are in the middle of any range that is left free, and against the pure element for any added atoms. That with no reservoir has each cell at the potentials that favour it least, of those that the two crystals allow. A relaxation has settled once its forces are under 0.12 eV/Å and the next step promises under 0.03 eV, or once they are under 0.35 eV/Å and two steps have gained under 0.03 eV.", "check_against_measurements": {"summary": "This method failed its comparison with measurements on such contacts. Against published electron barriers of 13 contacts on GaN and AlN, it was 1.16 eV off (root mean square), though studies of n-type and p-type layers differ by more than that among themselves. Within one study, the difference between two contacts was 1.00 eV off, which is worse than the 0.42 eV of predicting none. AlGaN₂, BN, most compounds and interface energies are unchecked. That comparison came before the search was made to favour stoichiometric faces, and a rerun of most of its cases was still worse than predicting none. The calculated gaps of GaN and AlN are 3.15 and 5.61 eV, against a measured 3.43 (Liu et al., MRS Proceedings) and 6.02 (Physical Review B 82, 075208, 2010). So these values are this method's, and aren't known to be a real contact's.", "properties": {}}, "notes": ["with one cell, the barrier is that of the arrangement found, and another search could give a different one", "on this polar face the barrier is rough, as the potential's slope in the semiconductor's middle is followed in a straight line to the face", "every interface is clean and at 0 K; the search lets the outer 3 to 4 Å of each crystal mix, which for a reactive metal can take up most or all of the contact, as that may be only 11 Å thick", "the search is short and can miss the lowest arrangement, and the barriers have no image lowering or band bending", "the k-mesh is shifted to leave out the zone's centre, so states at a band's very edge aren't sampled; a negative barrier means that the Fermi level lies in the band, and its size is rough", "VASP supplied the band edges' small steps from the k-mesh to the true extrema, and the spin–orbit shift", "in choosing the cells, any more or less N than a stoichiometric face has was priced at whichever end of the semiconductor's range of chemical potentials favours it least", "the search could add or remove outer atoms, so the element that meets the contact needn't be the one that usually ends this face"], "electron_barrier_eV": 1.07, "hole_barrier_eV": 2.09, "hse06_band_gap_eV": 3.15, "interface_energy_J_per_m2": 1.99, "interface_energy_with_no_reservoir_J_per_m2": 2.16, "values_are": "means over the cells", "cells_without_a_result": 0, "barrier_standard_error_eV": 0.27, "barrier_standard_error_is": "from the 0.27 eV by which such a contact's cells usually scatter", "chemical_potentials_against_the_elements_eV": {"Ga": -0.65, "N": -0.65, "Ta": -0.53, "Si": -0.89}, "cells": [{"contact_face": "(103)", "contact_strains_percent": [-2.3, -3.5], "area_angstrom2": 70.4, "formula": "Ga66N68Si25Ta42", "electron_barrier_eV": 1.07, "hole_barrier_eV": 2.09, "interface_energy_J_per_m2": 1.99, "rough_electron_barrier_at_the_opposite_face_eV": 0.7, "depth_of_the_deepest_atom_whose_bonding_differs_from_the_bulks_angstrom": 5.2, "k_mesh": [4, 2, 1], "largest_force_eV_per_angstrom": 0.118, "relaxation_settled": true, "thickest_mixed_layer_angstrom": 0.5, "contact_atoms": 67, "contact_atoms_over_3.6_angstrom_from_the_semiconductors": 38, "structure_from_the_learned_potential": {"lattice_angstrom": [[-6.377, 0.0, 0.0], [3.188, -11.045, 0.0], [0.939, 3.269, 36.955]], "species": ["Si", "Ta", "Ta", "Ta", "Si", "Ta", "Si", "Ta", "Si", "Ta", "Ta", "Ta", "N", "Ta", "Si", "Ta", "Si", "Ga", "N", "N", "N", "N", "N", "N", "N", "N", "Ga", "Ga", "Ga", "Ga", "Ga", "Ga", "Ga", "Ga", "N", "N", "N", "N", "N", "N", "N", "N", "Ga", "Ga", "Ga", "Ga", "Ga", "Ga", "Ga", "Ga", "N", "N", "N", "N", "N", "N", "N", "N", "Ga", "Ga", "Ga", "Ga", "Ga", "Ga", "Ga", "Ga", "N", "N", "N", "N", "N", "N", "N", "N", "Ga", "Ga", "Ga", "Ga", "Ga", "Ga", "Ga", "Ga", "N", "N", "N", "N", "N", "N", "N", "N", "Ga", "Ga", "Ga", "Ga", "Ga", "Ga", "Ga", "Ga", "N", "N", "N", "N", "N", "N", "N", "N", "Ga", "Ga", "Ga", "Ga", "Ga", "Ga", "Ga", "Ga", "N", "N", "N", "N", "N", "N", "N", "N", "Ga", "Ga", "Ga", "Ga", "Ga", "Ga", "Ga", "Ga", "N", "N", "N", "Ga", "Ga", "N", "N", "N", "Ga", "Ga", "Ga", "Ga", "Ga", "Ga", "N", "N", "N", "Ga", "Ta", "Si", "Ta", "N", "Si", "N", "Ta", "Ta", "Si", "Ta", "Ta", "Ta", "Si", "Ta", "Si", "Ta", "Ta", "Si", "Ta", "Si", "Ta", "Si", "Ta", "Ta", "Ta", "Si", "Ta", "Si", "Ta", "Si", "Ta", "Ta", "Ta", "Si", "Ta", "Si", "Ta", "Si", "Ta", "Ta", "Ta", "Si", "Ta", "Si", "Ta", "Si", "Ta", "Ta", "Ta", "Si", "Ta", "Si", "Ta"], "cartesian_positions_angstrom": [[-0.757, -9.392, -15.473], [-4.153, -5.916, -15.388], [-3.114, -8.614, -15.103], [-5.241, -0.43, -14.557], [0.814, -7.885, -14.564], [-2.029, -4.188, -14.335], [-3.004, -1.782, -14.412], [1.266, -10.433, -14.212], [-2.235, -6.656, -13.652], [-4.846, -3.108, -13.099], [0.162, -5.782, -13.03], [-1.127, -8.747, -12.904], [-0.371, -3.826, -13.031], [-1.079, -1.94, -12.752], [-3.692, -5.337, -12.455], [2.134, -8.034, -12.472], [-3.172, -10.443, -12.465], [-3.457, -0.272, -12.391], [-4.767, -2.777, -10.935], [-0.013, -5.576, -10.815], [-1.552, -2.627, -10.782], [-1.517, -8.336, -10.762], [-3.208, -5.48, -10.698], [3.162, -11.04, -10.697], [1.666, -8.288, -10.551], [-3.264, -0.046, -10.496], [-0.005, -3.717, -10.196], [-3.143, -3.594, -10.149], [-1.581, -6.467, -10.148], [-4.861, -1.008, -10.017], [0.024, -9.222, -9.983], [1.546, -6.382, -9.989], [-3.074, -9.205, -9.948], [-1.619, -0.883, -9.943], [0.003, -3.687, -8.207], [-3.178, -3.657, -8.184], [-1.598, -6.446, -8.171], [1.592, -6.429, -8.083], [-4.817, -0.951, -8.09], [0.012, -9.203, -8.061], [-3.157, -9.21, -8.046], [-1.589, -0.908, -8.043], [-3.172, -5.5, -7.493], [-1.58, -2.775, -7.478], [-0.02, -5.508, -7.48], [-4.788, -2.794, -7.473], [-3.214, -0.01, -7.434], [1.608, -8.276, -7.434], [-1.572, -8.254, -7.427], [-6.372, -0.006, -7.399], [-1.588, -8.272, -5.498], [-3.183, -5.517, -5.54], [-4.783, -2.774, -5.528], [1.601, -8.281, -5.502], [-0.004, -5.518, -5.533], [-1.59, -2.769, -5.531], [-0.008, -11.049, -5.5], [0.002, 0.0, -5.479], [-3.182, -9.197, -4.852], [1.597, -6.433, -4.872], [-0.0, -3.684, -4.864], [0.004, -9.202, -4.857], [-1.594, -6.431, -4.862], [-3.184, -3.685, -4.868], [-4.782, -0.932, -4.856], [-1.598, -0.928, -4.861], [-3.188, -9.204, -2.917], [1.594, -6.443, -2.917], [0.0, -3.682, -2.917], [0.0, -9.204, -2.917], [-1.594, -6.443, -2.917], [-3.188, -3.682, -2.917], [-4.783, -0.92, -2.917], [-1.594, -0.92, -2.917], [-1.594, -8.284, -2.277], [-3.188, -5.522, -2.277], [-4.783, -2.761, -2.277], [1.594, -8.284, -2.277], [0.0, -5.522, -2.277], [-1.594, -2.761, -2.277], [0.0, -11.045, -2.277], [0.0, 0.0, -2.277], [-1.594, -8.284, -0.32], [-3.188, -5.522, -0.32], [-4.783, -2.761, -0.32], [1.594, -8.284, -0.32], [0.0, -5.522, -0.32], [-1.594, -2.761, -0.32], [0.0, -11.045, -0.32], [0.0, 0.0, -0.32], [-3.188, -9.204, 0.32], [1.594, -6.443, 0.32], [0.0, -3.682, 0.32], [0.0, -9.204, 0.32], [-1.594, -6.443, 0.32], [-3.188, -3.682, 0.32], [-4.783, -0.92, 0.32], [-1.594, -0.92, 0.32], [-3.188, -9.204, 2.277], [1.594, -6.443, 2.277], [0.0, -3.682, 2.277], [0.0, -9.204, 2.277], [-1.594, -6.443, 2.277], [-3.188, -3.682, 2.277], [-4.783, -0.92, 2.277], [-1.594, -0.92, 2.277], [-1.594, -8.284, 2.917], [-3.188, -5.522, 2.917], [-4.783, -2.761, 2.917], [1.594, -8.284, 2.917], [0.0, -5.522, 2.917], [-1.594, -2.761, 2.917], [0.0, -11.045, 2.917], [0.0, 0.0, 2.917], [-1.628, -8.275, 4.874], [-3.192, -5.501, 4.883], [-4.771, -2.761, 4.885], [1.575, -8.291, 4.903], [-0.005, -5.549, 4.892], [-1.55, -2.735, 4.825], [-0.009, -11.059, 4.877], [0.008, -0.005, 4.9], [-3.198, -9.213, 5.517], [1.613, -6.436, 5.522], [0.01, -3.7, 5.45], [-0.053, -9.218, 5.492], [-1.624, -6.442, 5.534], [-3.145, -3.653, 5.556], [-4.775, -0.925, 5.534], [-1.599, -0.908, 5.511], [-0.135, -9.276, 7.415], [-1.646, -6.466, 7.5], [-0.076, -3.736, 7.454], [-3.186, -0.02, 8.346], [-1.643, -8.352, 8.258], [1.602, -6.492, 7.518], [-4.78, -0.99, 7.569], [-1.651, -1.026, 7.503], [-4.82, -2.863, 7.942], [-1.92, -2.968, 7.644], [-0.029, -5.593, 8.138], [1.464, -8.393, 7.973], [-3.216, -5.748, 8.412], [-6.433, -0.117, 8.134], [-3.252, -9.3, 7.508], [-3.401, -3.778, 8.904], [1.233, -8.718, 9.854], [0.374, -5.077, 10.522], [-3.265, -8.603, 10.627], [-2.275, -6.302, 10.838], [-3.116, -3.588, 10.898], [-2.84, -1.569, 11.005], [-6.115, -0.184, 10.786], [-1.09, -3.788, 11.026], [-0.074, -7.716, 11.096], [0.93, -10.605, 11.025], [-1.327, -9.822, 11.836], [-1.022, -2.011, 12.072], [-4.285, -5.962, 12.426], [-4.268, -1.227, 12.52], [1.146, -3.585, 12.645], [-1.134, -5.01, 12.87], [1.776, -8.565, 12.782], [-2.196, -7.818, 13.265], [-3.219, -10.508, 13.601], [0.162, -7.094, 13.716], [-3.19, -3.306, 14.167], [-2.154, -0.936, 14.234], [-0.085, -9.626, 14.161], [-2.953, -5.82, 14.605], [0.006, -2.387, 14.684], [1.049, -5.113, 15.028], [2.05, -7.838, 15.369], [-1.303, -4.42, 15.484], [-4.285, -0.629, 15.764], [-2.163, -9.296, 15.803], [-1.078, -6.917, 15.998], [-4.52, -3.125, 16.356], [2.079, -10.748, 16.317], [-2.147, -2.416, 16.752], [-3.17, -5.13, 17.16], [0.21, -1.706, 17.197], [-0.036, -8.991, 17.452], [1.055, -6.602, 17.587], [-0.033, -4.203, 17.738], [-2.987, -0.434, 18.018], [-3.163, -8.072, 18.026], [-2.152, -10.769, 18.453], [-4.313, -2.434, 18.886], [1.846, -10.069, 18.856], [-1.059, -6.282, 19.206], [-2.165, -3.894, 19.376], [-1.091, -1.508, 19.424], [-1.276, -8.793, 19.735], [-4.322, -5.359, 19.797], [1.068, -8.081, 20.161], [0.005, -10.839, 20.617], [-2.921, -7.373, 20.565], [-0.063, -3.558, 20.986], [-5.341, -1.19, 21.012], [-3.192, -9.876, 21.034]]}, "structure_relaxed_in_r2scan": {"lattice_angstrom": [[-6.377, 0.0, 0.0], [3.188, -11.045, 0.0], [0.934, 3.206, 37.068]], "species": ["Si", "Ta", "Ta", "Ta", "Si", "Ta", "Si", "Ta", "Si", "Ta", "Ta", "Ta", "N", "Ta", "Si", "Ta", "Si", "Ga", "N", "N", "N", "N", "N", "N", "N", "N", "Ga", "Ga", "Ga", "Ga", "Ga", "Ga", "Ga", "Ga", "N", "N", "N", "N", "N", "N", "N", "N", "Ga", "Ga", "Ga", "Ga", "Ga", "Ga", "Ga", "Ga", "N", "N", "N", "N", "N", "N", "N", "N", "Ga", "Ga", "Ga", "Ga", "Ga", "Ga", "Ga", "Ga", "N", "N", "N", "N", "N", "N", "N", "N", "Ga", "Ga", "Ga", "Ga", "Ga", "Ga", "Ga", "Ga", "N", "N", "N", "N", "N", "N", "N", "N", "Ga", "Ga", "Ga", "Ga", "Ga", "Ga", "Ga", "Ga", "N", "N", "N", "N", "N", "N", "N", "N", "Ga", "Ga", "Ga", "Ga", "Ga", "Ga", "Ga", "Ga", "N", "N", "N", "N", "N", "N", "N", "N", "Ga", "Ga", "Ga", "Ga", "Ga", "Ga", "Ga", "Ga", "N", "N", "N", "Ga", "Ga", "N", "N", "N", "Ga", "Ga", "Ga", "Ga", "Ga", "Ga", "N", "N", "N", "Ga", "Ta", "Si", "Ta", "N", "Si", "N", "Ta", "Ta", "Si", "Ta", "Ta", "Ta", "Si", "Ta", "Si", "Ta", "Ta", "Si", "Ta", "Si", "Ta", "Si", "Ta", "Ta", "Ta", "Si", "Ta", "Si", "Ta", "Si", "Ta", "Ta", "Ta", "Si", "Ta", "Si", "Ta", "Si", "Ta", "Ta", "Ta", "Si", "Ta", "Si", "Ta", "Si", "Ta", "Ta", "Ta", "Si", "Ta", "Si", "Ta"], "cartesian_positions_angstrom": [[-0.734, -9.434, -15.505], [-4.151, -5.983, -15.459], [-3.107, -8.642, -15.167], [-5.225, -0.468, -14.603], [0.816, -7.918, -14.567], [-2.024, -4.234, -14.379], [-3.002, -1.83, -14.381], [1.296, -10.493, -14.24], [-2.274, -6.676, -13.675], [-4.952, -3.406, -13.642], [0.114, -5.863, -12.973], [-1.158, -8.774, -12.981], [-0.475, -3.944, -12.979], [-0.992, -2.039, -12.777], [-3.747, -5.386, -12.473], [2.172, -8.06, -12.493], [-3.156, -10.517, -12.468], [-3.428, -0.234, -12.386], [-4.808, -2.763, -10.844], [-0.019, -5.594, -10.783], [-1.556, -2.627, -10.789], [-1.521, -8.338, -10.742], [-3.218, -5.466, -10.717], [3.182, -11.025, -10.676], [1.663, -8.284, -10.561], [-3.248, -0.053, -10.502], [0.009, -3.71, -10.201], [-3.184, -3.573, -10.176], [-1.602, -6.469, -10.152], [-4.852, -1.021, -10.014], [0.026, -9.214, -10.007], [1.554, -6.391, -9.999], [-3.071, -9.207, -9.958], [-1.6, -0.886, -9.964], [-0.009, -3.694, -8.182], [-3.181, -3.662, -8.171], [-1.608, -6.448, -8.156], [1.59, -6.433, -8.073], [-4.811, -0.944, -8.065], [0.012, -9.208, -8.06], [-3.163, -9.208, -8.039], [-1.587, -0.913, -8.045], [-3.178, -5.498, -7.496], [-1.588, -2.779, -7.485], [-0.025, -5.513, -7.488], [-4.792, -2.796, -7.485], [-3.208, -0.013, -7.445], [1.605, -8.278, -7.442], [-1.574, -8.26, -7.44], [-6.373, -0.007, -7.408], [-1.588, -8.274, -5.496], [-3.186, -5.517, -5.529], [-4.786, -2.773, -5.523], [1.599, -8.28, -5.498], [-0.006, -5.52, -5.527], [-1.592, -2.766, -5.523], [-0.006, -11.047, -5.497], [-0.0, 0.002, -5.476], [-3.183, -9.197, -4.86], [1.594, -6.433, -4.878], [-0.002, -3.684, -4.872], [0.003, -9.203, -4.863], [-1.596, -6.433, -4.869], [-3.188, -3.683, -4.875], [-4.783, -0.932, -4.865], [-1.599, -0.927, -4.867], [-3.188, -9.204, -2.917], [1.594, -6.443, -2.917], [0.0, -3.682, -2.917], [0.0, -9.204, -2.917], [-1.594, -6.443, -2.917], [-3.188, -3.682, -2.917], [-4.783, -0.92, -2.917], [-1.594, -0.92, -2.917], [-1.594, -8.284, -2.277], [-3.188, -5.522, -2.277], [-4.783, -2.761, -2.277], [1.594, -8.284, -2.277], [0.0, -5.522, -2.277], [-1.594, -2.761, -2.277], [0.0, -11.045, -2.277], [0.0, 0.0, -2.277], [-1.594, -8.284, -0.32], [-3.188, -5.522, -0.32], [-4.783, -2.761, -0.32], [1.594, -8.284, -0.32], [0.0, -5.522, -0.32], [-1.594, -2.761, -0.32], [0.0, -11.045, -0.32], [0.0, 0.0, -0.32], [-3.188, -9.204, 0.32], [1.594, -6.443, 0.32], [0.0, -3.682, 0.32], [0.0, -9.204, 0.32], [-1.594, -6.443, 0.32], [-3.188, -3.682, 0.32], [-4.783, -0.92, 0.32], [-1.594, -0.92, 0.32], [-3.188, -9.204, 2.277], [1.594, -6.443, 2.277], [0.0, -3.682, 2.277], [0.0, -9.204, 2.277], [-1.594, -6.443, 2.277], [-3.188, -3.682, 2.277], [-4.783, -0.92, 2.277], [-1.594, -0.92, 2.277], [-1.594, -8.284, 2.917], [-3.188, -5.522, 2.917], [-4.783, -2.761, 2.917], [1.594, -8.284, 2.917], [0.0, -5.522, 2.917], [-1.594, -2.761, 2.917], [0.0, -11.045, 2.917], [0.0, 0.0, 2.917], [-1.63, -8.272, 4.864], [-3.19, -5.503, 4.875], [-4.764, -2.76, 4.881], [1.572, -8.282, 4.89], [-0.004, -5.54, 4.892], [-1.539, -2.733, 4.808], [-0.014, -11.059, 4.868], [0.009, 0.003, 4.883], [-3.202, -9.21, 5.519], [1.614, -6.431, 5.534], [0.011, -3.691, 5.462], [-0.055, -9.216, 5.494], [-1.623, -6.443, 5.545], [-3.13, -3.653, 5.55], [-4.783, -0.921, 5.548], [-1.596, -0.908, 5.501], [-0.129, -9.263, 7.403], [-1.643, -6.469, 7.506], [-0.09, -3.729, 7.46], [-3.178, -0.013, 8.342], [-1.643, -8.366, 8.256], [1.61, -6.468, 7.528], [-4.804, -0.969, 7.561], [-1.658, -1.018, 7.463], [-4.874, -2.818, 7.991], [-1.942, -2.943, 7.632], [-0.033, -5.58, 8.149], [1.46, -8.372, 7.974], [-3.194, -5.706, 8.431], [-6.467, -0.091, 8.165], [-3.264, -9.284, 7.485], [-3.443, -3.739, 8.907], [1.223, -8.735, 9.863], [0.364, -5.145, 10.524], [-3.295, -8.673, 10.633], [-2.3, -6.361, 10.821], [-3.098, -3.678, 10.911], [-2.818, -1.636, 11.059], [-6.127, -0.249, 10.869], [-1.066, -3.826, 11.05], [-0.062, -7.782, 11.137], [0.915, -10.658, 10.927], [-1.312, -9.891, 11.863], [-1.03, -2.101, 12.107], [-4.297, -6.004, 12.462], [-4.236, -1.288, 12.558], [1.167, -3.64, 12.67], [-1.094, -5.077, 12.882], [1.79, -8.66, 12.798], [-2.179, -7.893, 13.272], [-3.172, -10.593, 13.685], [0.185, -7.169, 13.743], [-3.166, -3.373, 14.189], [-2.133, -1.003, 14.296], [-0.061, -9.703, 14.231], [-2.926, -5.902, 14.62], [0.034, -2.453, 14.723], [1.078, -5.202, 15.094], [2.069, -7.923, 15.421], [-1.272, -4.5, 15.513], [-4.258, -0.709, 15.838], [-2.134, -9.37, 15.861], [-1.055, -7.002, 16.022], [-4.486, -3.214, 16.402], [2.106, -10.828, 16.373], [-2.121, -2.496, 16.792], [-3.144, -5.232, 17.211], [0.239, -1.798, 17.254], [-0.018, -9.074, 17.523], [1.068, -6.693, 17.645], [-0.014, -4.306, 17.789], [-2.96, -0.527, 18.079], [-3.143, -8.15, 18.079], [-2.125, -10.872, 18.532], [-4.286, -2.537, 18.955], [1.886, -10.155, 18.922], [-1.051, -6.386, 19.281], [-2.147, -4.002, 19.434], [-1.064, -1.62, 19.466], [-1.267, -8.894, 19.806], [-4.316, -5.46, 19.87], [1.081, -8.188, 20.236], [0.063, -10.924, 20.65], [-2.915, -7.48, 20.644], [-0.07, -3.678, 21.064], [-5.32, -1.298, 21.085], [-3.183, -9.981, 21.136]]}}], "notes_on_the_results": {"notes": ["the search could add or remove atoms at the chemical potentials given, as if from a reservoir, and the interface energy includes what that gained; had the two crystals been their only source, with pure elements left over, the same cells would give 2.16 J/m², or less if those elements reacted in turn"]}, "run_times": ["structure search with the learned potential PET-MAD, 2 runs (189 to 201 atoms): 722 to 856 s each on 16 vCPUs (AMD EPYC, Intel Xeon).", "r²SCAN relaxation in our DFT code (201 atoms): 431 s on 16 vCPUs (AMD EPYC).", "r²SCAN single point in our DFT code (201 atoms): 646 s on 16 vCPUs (AMD EPYC)."]}